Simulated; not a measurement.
{"formula": "CaGa4O7", "space_group": "C2/c", "property": "Seebeck coefficient against doping and temperature", "of": {"carriers": "electrons"}, "method": {"name": "Boltzmann equation at a constant relaxation time, on HSE06's bands with spin–orbit coupling, as our own script fitted them to its levels and r²SCAN's", "program": "The DFT code and BoltzTraP2 26.3.1"}, "notes": ["BoltzTraP2 interpolated the bands from 186 k-points that symmetry leaves distinct, and misses further points near the edges by about 1 meV.", "Each mass is that of one parabolic band with as many electrons and the same conductivity or Seebeck coefficient.", "The values without an axis are for grains of all orientations side by side. In so low a symmetry the axes are the conductivity's principal ones, which are found anew at each doping and temperature.", "While one sign of carrier conducts, the coefficient depends on how the relaxation time changes with energy, and not on its length. The second set of values has scattering in proportion to the density of states, which in doped crystals missed measurements by more, nearly always falling short, and sometimes had the wrong sign.", "The highest power factor is sought among the dopings of 10¹⁷ to 10²¹ per cm³ that give the coefficient the carriers' own sign, and leave the Fermi level within 0.5 eV of the gap.", "Doping only moves the Fermi level in the static crystal's bands, which is crude at 10²¹ per cm³. Phonon drag and polarons are left out, and whether the crystal can be so doped or so heated isn't calculated.", "The remaining notes are on the crystal's structure and ground state.", "The gap in r²SCAN is typically 20 to 30% too narrow, by our tests."], "caution": "Some of these results are doubtful; see the notes after them.", "values": {"net_doping_per_cm3": [1e+18, 1e+19, 1e+20, 1e+21], "seebeck_coefficient_microvolt_per_K": {"300 K": [-368, -181, -53, null], "600 K": [-458, -264, -100, null], "900 K": [-511, -315, -138, null]}, "seebeck_coefficient_with_scattering_by_density_of_states_microvolt_per_K": {"300 K": [-319, -140, -33, null], "600 K": [-409, -218, -67, null], "900 K": [-461, -267, -97, null]}, "seebeck_coefficient_by_axis_microvolt_per_K": {"best conducting": {"300 K": [-367, -180, -53, null], "600 K": [-457, -263, -100, null], "900 K": [-511, -315, -137, null]}, "second": {"300 K": [-368, -181, -53, null], "600 K": [-458, -264, -100, null], "900 K": [-512, -316, -138, null]}, "third": {"300 K": [-368, -181, -53, null], "600 K": [-458, -264, -100, null], "900 K": [-512, -316, -138, null]}}, "conductivity_over_relaxation_time_1e18_per_ohm_m_s": {"300 K": [0.074, 0.73, 6.9, null], "600 K": [0.072, 0.71, 6.8, null], "900 K": [0.07, 0.7, 6.7, null]}, "conductivity_over_relaxation_time_by_axis_1e18_per_ohm_m_s": {"best conducting": {"300 K": [0.076, 0.75, 7.1, null], "600 K": [0.073, 0.73, 7.0, null], "900 K": [0.071, 0.71, 6.8, null]}, "second": {"300 K": [0.074, 0.73, 6.9, null], "600 K": [0.072, 0.71, 6.8, null], "900 K": [0.07, 0.7, 6.7, null]}, "third": {"300 K": [0.072, 0.71, 6.8, null], "600 K": [0.07, 0.7, 6.7, null], "900 K": [0.068, 0.68, 6.6, null]}}, "fermi_level_above_the_conduction_band_bottom_eV": {"300 K": [-0.04, 0.03, 0.2, null], "600 K": [-0.15, -0.02, 0.19, null], "900 K": [-0.27, -0.08, 0.17, null]}, "conductivity_mass_in_electron_masses": {"300 K": [0.38, 0.39, 0.41, null], "600 K": [0.39, 0.39, 0.41, null], "900 K": [0.4, 0.41, 0.42, null]}, "seebeck_mass_in_electron_masses": {"300 K": [0.37, 0.38, 0.39, null], "600 K": [0.38, 0.38, 0.39, null], "900 K": [0.38, 0.38, 0.39, null]}, "highest_power_factor_over_relaxation_time_1e10_W_per_m_K2_s": {"300 K": 2.5, "600 K": 7.1, "900 K": 13}, "doping_at_that_power_factor_per_cm3": {"300 K": 2e+19, "600 K": 6e+19, "900 K": 1e+20}, "seebeck_coefficient_at_that_power_factor_microvolt_per_K": {"300 K": -130, "600 K": -132, "900 K": -135}, "gap_of_these_bands_eV": 4.48}, "structure": {"cell": {"a": 13.113, "b": 9.119, "c": 5.617, "beta": 104.78}, "sites": [["Ca", "4e", 0, 0.2066, 0.25], ["Ga", "8f", 0.121, 0.4365, 0.7447], ["Ga", "8f", 0.16, 0.0852, 0.8134], ["O", "4e", 0, 0.464, 0.25], ["O", "8f", 0.1136, 0.25, 0.6355], ["O", "8f", 0.1141, 0.0659, 0.0935], ["O", "8f", 0.1929, 0.4384, 0.0801]], "relaxed_in": "r²SCAN", "starting_structure": "a measured one from the Crystallography Open Database"}, "ground_state": {"method": "r²SCAN", "program": "dft", "energy_above_hull_meV_per_atom": 0, "magnetic_order": "none"}, "notes_on_the_results": {"notes": ["The bands are r²SCAN's, corrected by a fit to HSE06's own levels at 36 k-points. Near the edges the fit misses a point that is left out of it by about 1 meV, on average.", "The bands have a gap of 4.48 eV, against a gap of 3.33 eV in r²SCAN with spin–orbit coupling.", "Within 0.3 eV of their bottom, the conduction bands have minima at Γ (one valley).", "A null Seebeck coefficient at one doping is where the Fermi level would lie over 0.5 eV beyond the gap, which wasn't calculated."], "on_the_method": {"known_error": "In our only tests with gaps over 1 eV in r²SCAN, on three oxides and TiCoSb, whose gaps reach 2.2 eV, it fell short of all 14 measured coefficients, typically by a third."}}, "run_times": {"this_property": ["r²SCAN+SOC single point with band energies, 6 runs (24 atoms, 32 k-points): from 17 s (bands at 4 k-points) to 98 s (bands at 70 k-points) on 16 vCPUs (AMD EPYC), summing to 4.7 min.", "Gaussian-process model of a hybrid's correction to the bands, 3 runs: 2 s each on 4 vCPUs (AMD EPYC), summing to 6 s.", "HSE06+SOC single point with band energies, 4 runs (24 atoms, 12 k-points, light settings): from 85 s (bands at 6 k-points) to 1.9 min (bands at 9 k-points) on 32 vCPUs (AMD EPYC), summing to 6.7 min.", "BoltzTraP2, band interpolation and Boltzmann transport (24 atoms, 14 bands, 186 irreducible k-points): 6 s on 4 vCPUs (AMD EPYC).", "BoltzTraP2, band interpolation and search for valleys (24 atoms, 14 bands, 186 irreducible k-points): 3 s on 4 vCPUs (AMD EPYC).", "Together these used 4.8 vCPU-hours."]}}